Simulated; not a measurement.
{"formula": "Ca8CdTl2", "space_group": "C2/m", "property": "Bader charges", "method": {"name": "r²SCAN, with Bader's analysis of the density", "program": "our DFT code", "known_error": "In our tests on over 100 crystals, our DFT code's and VASP's mean charges of an element differed by 0.01 e in the median, and by about 0.3 e at most, in perchlorates, where our DFT code's match a calculation with all the electrons."}, "notes": ["Sites are numbered by element in the order of the structure's list, and are given only where an element's atoms differ by 0.05 e or more.", "A Bader charge is not an oxidation state: in a salt it's usually smaller, and in an alloy it also counts how the atoms share the space.", "Our own script averages the atoms' charges, and gives any maximum of the density on a bond between two like atoms of a non-metal or metalloid to those atoms.", "The values leave out spin–orbit coupling."], "caution": "Some of these results are doubtful; see the notes after them.", "values": {"mean_charges_e": null}, "structure": {"cell": {"a": 19.056, "b": 5.413, "c": 7.618, "beta": 110.26}, "sites": [["Ca", "4i", 0.0985, 0, 0.452], ["Ca", "4i", 0.1677, 0, 0.9554], ["Ca", "4i", 0.3006, 0, 0.7005], ["Ca", "4i", 0.4722, 0, 0.2159], ["Cd", "2a", 0, 0, 0], ["Tl", "4i", 0.3196, 0, 0.3033]], "relaxed_in": "r²SCAN", "starting_structure": "a calculated one from the Open Quantum Materials Database"}, "ground_state": {"method": "r²SCAN", "program": "our DFT code", "energy_above_hull_meV_per_atom": 0, "magnetic_order": "ferromagnetic"}, "notes_on_the_results": {"notes": ["A run for this analysis departs from the ground state's: a moment differs by 0.19 μB. So one of the two isn't converged, or they are in different states. For that reason its figures, which follow, don't count as the crystal's values.", "Bader charges, in e, as each element's mean: Ca +1.20, Cd −3.31 and Tl −3.14.", "Where an element's atoms differ, their charges by site are: Ca1 +1.15, Ca2 +1.24, Ca3 +1.20 and Ca4 +1.21.", "The atoms' regions have mean volumes, in Å³, of: Ca 19.4, Cd 76.0 and Tl 68.6.", "The remaining notes are on the crystal's structure and ground state.", "DFT often gives a metal weak moments that the real one lacks, so this one's may not be real."]}, "run_times": {"this_property": ["Our DFT code, r²SCAN single point with Bader charges, 2 runs (11 atoms, 243 k-points, spin-polarised): 49 to 85 s each on 16 vCPUs (Intel Xeon)."]}}